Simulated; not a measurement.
{"formula": "Zn3P2S8", "space_group": "P-4n2", "property": "band gap under pressure", "method": {"name": "r²SCAN, from cells of slightly less and more volume with the shape and atoms relaxed, at 0 K", "program": "dft", "known_error": "In our tests of r²SCAN on nine mostly stiff crystals without moments, the gap's dE/d ln V was on average 1.0 eV from the measured one and its dE/dP 7 meV per GPa, though a soft crystal's error per GPa can be many times that."}, "notes": ["The remaining notes are on the crystal's structure and ground state.", "The gap in r²SCAN is typically 20 to 30% too narrow, by our tests."], "structure": {"cell": {"a": 7.833, "c": 9.096}, "sites": [["Zn", "2a", 0, 0, 0], ["Zn", "4h", 0, 0.5, 0.0154], ["P", "4f", 0.2423, 0.2577, 0.25], ["S", "8i", 0.0235, 0.7485, 0.8622], ["S", "8i", 0.0312, 0.237, 0.3749]], "relaxed_in": "r²SCAN", "starting_structure": "a measured one from the Crystallography Open Database"}, "values": {"gap_slope_with_pressure_meV_per_GPa": -39.6, "gap_slope_with_log_volume_eV": 1.58, "least_direct_gap_slope_with_log_volume_eV": 1.58, "hydrostatic_bulk_modulus_GPa": 40.0}, "ground_state": {"method": "r²SCAN", "program": "dft", "energy_above_hull_meV_per_atom": 0, "band_gap_eV": 2.72, "magnetic_order": "none"}, "notes_on_the_results": {"notes": ["With 2% less and more volume (steps of 0.02 in ln V), and the shape and atoms relaxed, the pressure changes by +0.84 and −0.76 GPa, which is a bulk modulus of 40.0 GPa. Each 1% of volume changes a by 0.43% and c by 0.14%.", "The r²SCAN gap changes by −31 meV when squeezed and by +32 meV when stretched, so dE/d ln V is 1.58 eV and dE/dP is −39.6 meV per GPa.", "The gap stays direct, so the least direct gap has nearly the same slope."]}, "run_times": {"this_property": ["r²SCAN relaxation in a fixed cell, 5 runs (26 atoms, 64 k-points): from 14 s (1 step) to 31 s (5 steps) on 16 vCPUs (AMD EPYC), summing to 2.0 min.", "r²SCAN single point with band energies, 3 runs (26 atoms, 3×3×3 k-mesh, bands at 21 k-points): 14 s each on 16 vCPUs (AMD EPYC), summing to 42 s.", "Together these used 43 vCPU-minutes."]}}